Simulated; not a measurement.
{"formula": "LaPtCu", "space_group": "P-6m2", "property": "orbital make-up of the electronic states", "method": {"name": "r²SCAN, with Löwdin's projections of the states", "program": "our DFT code", "known_error": "In our tests on 61 crystals, our DFT code and VASP agreed within 0.05 eV on a centre and 1 point on a share nine times in ten, but another choice of orbitals often changes a share by 10 to 60% of itself, and typically moves a centre by 0.1 eV, or by 0.3 for an early metal's d and 0.7 for a metal's p."}, "notes": ["Our DFT code projects the states on free atoms' orbitals, made orthogonal by Löwdin's method, and our own script averages over energy, so counts and shares are approximate.", "A shell's centre is the mean energy of the middle 80% of its filled states, over all its element's atoms, and its marks are the means around their 10% and 90% points. Its count includes its share of the bonds, so a formally empty shell has one too.", "Energies are from the Fermi level, and states are counted down to −12 eV, or −17 for La 5d. A shell may have gaps between its marks, so its centre is a mean and needn't be a level. Weight in a distant band can pull a mark far out, and the centre too.", "Densities of states are of both spins, and are converged to about 5%, except beside narrow peaks and in dips. Those at the Fermi level are averaged over about 0.1 eV, so beside a steep edge they take in its tail.", "The rest of the states lies in shells that aren't named, such as most elements' outer s, or in no orbital, as between the atoms. Most metals' empty p shells aren't projected on, so their neighbours' counts and shares take in part of that weight.", "The d shell of La is wide enough to take in part of the neighbours' states, so its weight in the filled states and at the Fermi level can be too high.", "The f shell of La is empty in the free atom, so its count is mixed in from other states, and its weight in the filled states and at the Fermi level depends much on the projection.", "These states are calculated without spin–orbit coupling, which would split Pt 5d."], "values": {"filled_shells": {"La 5d": {"electrons_per_atom": 2.1, "centre_eV": -2.95, "lower_mark_eV": -5.2, "upper_mark_eV": -0.4}, "La 4f": {"electrons_per_atom": 0.2, "centre_eV": -2.46, "lower_mark_eV": -4.3, "upper_mark_eV": -0.4}, "Pt 5d": {"electrons_per_atom": 9.1, "centre_eV": -3.36, "lower_mark_eV": -4.5, "upper_mark_eV": -1.8}, "Cu 3d": {"electrons_per_atom": 9.7, "centre_eV": -3.0, "lower_mark_eV": -4.2, "upper_mark_eV": -1.9}}, "states_at_the_fermi_level_per_eV_per_atom": 0.57, "mean_states_per_eV_per_atom_in_ranges_from_the_fermi_level": {"−1.5 to 0 eV": 0.45, "−0.3 to 0 eV": 0.37, "0 to 0.3 eV": 0.74, "0 to 1.5 eV": 0.89}, "shares_at_the_fermi_level_percent": {"La 5d": 52, "Pt 5d": 11, "Cu 3d": 6, "La 4f": 4, "the rest": 27}, "states_at_the_fermi_level_per_eV_per_atom_of_its_element": {"La 5d": 0.89, "La 4f": 0.076, "Pt 5d": 0.18, "Cu 3d": 0.099}}, "structure": {"cell": {"a": 4.363, "c": 3.932}, "sites": [["La", "1a", 0, 0, 0], ["Pt", "1d", "1/3", "2/3", 0.5], ["Cu", "1f", "2/3", "1/3", 0.5]], "relaxed_in": "r²SCAN", "starting_structure": "a calculated one from the Alexandria database"}, "ground_state": {"method": "r²SCAN", "program": "our DFT code", "energy_above_hull_meV_per_atom": 49, "magnetic_order": "none"}, "notes_on_the_results": {"notes": ["Within 1.5 eV of the Fermi level the density of states, per eV and atom and averaged over about 0.1 eV, is highest (1.48) at +1.35 eV. Within 1.5 eV of the Fermi level it is lowest (0.11) at −1.40 eV.", "The remaining notes are on the crystal's structure and ground state.", "Another structure of this formula, one from Alexandria in space group P6_3/mmc, lies 12 meV per atom below the crystal."]}, "run_times": {"this_property": ["Our DFT code, r²SCAN single point with density of states (3 atoms, 9×9×9 k-mesh, 17×17×17 k-mesh for the density of states): 21 s on 4 vCPUs (AMD EPYC)."]}}